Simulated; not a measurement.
{"formula": "Cs2KRhH6", "space_group": "Fm-3m", "property": "electric field gradients and quadrupole couplings", "method": {"name": "r²SCAN", "program": "dft", "known_error": "In our tests on 74 crystals, 83 quadrupole couplings of various elements lay typically 10% from the measured ones, and within 25% four times in five, though small ones can be far off."}, "notes": ["The gradients are for atoms at rest. Vzz is the tensor's principal value of largest size. A coupling is the size of eQVzz/h, for the isotope's tabulated quadrupole moment Q (Stone, IAEA, INDC(NDS)-0833, 2021).", "Our tests had no ²H.", "The remaining notes are on the crystal's structure and ground state.", "The gap in r²SCAN is typically 20 to 30% too narrow, by our tests."], "values": {"sites": {"Cs": {"Vzz_1e21_V_per_m2": 0.0}, "K": {"Vzz_1e21_V_per_m2": 0.0}, "Rh": {"Vzz_1e21_V_per_m2": 0.0}, "H": {"Vzz_1e21_V_per_m2": 1.08, "asymmetry": 0.0, "Vzz_axis": "along ⟨100⟩ (towards a neighbouring Rh)", "isotope": "2H", "quadrupole_coupling_size_MHz": 0.075, "highest_NQR_line_MHz": 0.056}}}, "structure": {"cell": {"a": 8.846}, "sites": [["Cs", "8c", 0.25, 0.25, 0.25], ["K", "4a", 0, 0, 0], ["Rh", "4b", 0.5, 0.5, 0.5], ["H", "24e", 0.3103, 0, 0]], "relaxed_in": "r²SCAN", "starting_structure": "a calculated one from the Alexandria database"}, "ground_state": {"method": "r²SCAN", "program": "dft", "energy_above_hull_meV_per_atom": 6, "magnetic_order": "none"}, "notes_on_the_results": {"notes": ["Among the atoms of H, Vzz lies along 3 different directions."]}, "run_times": {"this_property": ["r²SCAN single point with electric field gradients (10 atoms, 6×6×6 k-mesh): 6 s on 4 vCPUs (Intel Xeon)."]}}